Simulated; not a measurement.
{"formula": "MnSc2Se4", "space_group": "Fd-3m", "property": "lattice thermal conductivity", "of": {"temperature_K": 300}, "method": {"name": "the phonons' Boltzmann equation with three-phonon, four-phonon and isotope scattering but none by spins, and wave-like tunnelling between branches, on forces from r²SCAN", "program": "The DFT code, phono3py 4.13 and FourPhonon 1.3, with our own scripts for the force constants", "known_error": "In our test of r²SCAN near 300 K on 44 crystals that are bonded in three dimensions, it lay typically 13% above single crystals' measured values and 50% above polycrystals', and one in ten was off by a factor of 2. None of those was a metal or a magnet, or held hydrogen."}, "notes": ["The crystal is taken as perfectly ordered, and any mixing of its elements on one kind of site, as in a solid solution, would usually lower the conductivity, and greatly if their masses differ widely.", "The conductivity is a mean over directions, for the perfect lattice as it is at 0 K, whether or not that survives to this temperature.", "The force constants were fitted to the forces in 22 randomly displaced supercells, with Born charges found by perturbation theory with PBEsol+U, on the crystal as relaxed in that, with a U of 3.9 eV on Mn.", "The strongest bonds set the cubic forces' share, which says little of a loosely held atom.", "The carriers' medians are weighted by the heat that each mode carries, and that of the free path needn't be the product of the other two. These medians follow whichever modes still carry the heat, so more scattering can raise them.", "Branches are counted from the lowest at each wavevector.", "The phonons' mesh has 729 wavevectors, and a listed mode's share of the heat is that of all its equivalent wavevectors together. The modes nearest Γ also stand for the longer waves that the mesh misses, so their shares, and those of the lowest frequencies, depend on the mesh.", "Tunnelling between branches is in the conductivity, and is left out of the shares of the heat and of the medians.", "The grains' walls are taken to scatter every phonon.", "The heat capacity and the diffusivity too are the vibrations' alone.", "Wavevectors q are in the reciprocal axes of the conventional cell.", "The remaining notes are on the crystal's structure and ground state.", "r²SCAN can choose the wrong magnetic order, or give one to a crystal that really has none."], "caution": "The crystal's structure or ground state is in some doubt; see the notes after the results.", "values": {"conductivity_W_per_m_K": 6.0, "isotopically_pure_conductivity_W_per_m_K": 6.1, "conductivity_in_100_nm_grains_W_per_m_K": 3.1, "frequency_below_which_heat_is_carried_in_100_nm_grains_cm-1": {"50%": 50, "90%": 150}, "percent_of_heat_by_the_lowest_three_branches_in_100_nm_grains": 63, "lattice_thermal_diffusivity_mm2_per_s": 3.7, "isochoric_heat_capacity_MJ_per_m3_K": 1.6, "heat_carriers": {"median_free_path_nm": 110, "median_speed_km_per_s": 2.2, "median_lifetime_ps": 38, "percent_of_heat_capacity_that_carries_half_the_heat": 0.78}, "frequency_below_which_heat_is_carried_cm-1": {"50%": 38, "90%": 105}, "percent_of_heat_by_frequency_cm-1": {"0 to 20": 16, "20 to 40": 36, "40 to 60": 25, "60 to 80": 6, "80 to 100": 5, "100 to 120": 4, "120 to 140": 2, "140 to 160": 2, "over 160": 5}, "percent_of_heat_by_branch": {"1": 24, "2": 33, "3": 22, "4": 0, "5": 2, "6": 3, "7 to 42": 15}, "modes_that_carry_the_most_heat": [{"branch": 3, "at": "q = (1/9, 1/9, 1/9)", "equivalent_wavevectors": 8, "frequency_cm-1": 28, "speed_km_per_s": 4.8, "lifetime_ps": 87, "percent_of_heat": 8.2}, {"branch": 3, "at": "q = (1/3, 1/9, 1/9)", "equivalent_wavevectors": 24, "frequency_cm-1": 50, "speed_km_per_s": 4.2, "lifetime_ps": 26, "percent_of_heat": 4.1}, {"branch": 1, "at": "q = (2/9, 0, 0)", "equivalent_wavevectors": 6, "frequency_cm-1": 17, "speed_km_per_s": 2.5, "lifetime_ps": 220, "percent_of_heat": 4.0}, {"branch": 2, "at": "q = (2/9, 0, 0)", "equivalent_wavevectors": 6, "frequency_cm-1": 17, "speed_km_per_s": 2.5, "lifetime_ps": 220, "percent_of_heat": 4.0}, {"branch": 2, "at": "q = (1/9, 1/9, 1/9)", "equivalent_wavevectors": 8, "frequency_cm-1": 12, "speed_km_per_s": 2.1, "lifetime_ps": 200, "percent_of_heat": 3.6}, {"branch": 1, "at": "q = (1/9, 1/9, 1/9)", "equivalent_wavevectors": 8, "frequency_cm-1": 12, "speed_km_per_s": 2.1, "lifetime_ps": 200, "percent_of_heat": 3.6}, {"branch": 2, "at": "q = (2/9, 2/9, 0)", "equivalent_wavevectors": 12, "frequency_cm-1": 24, "speed_km_per_s": 2.5, "lifetime_ps": 110, "percent_of_heat": 3.4}, {"branch": 3, "at": "q = (2/9, 2/9, 0)", "equivalent_wavevectors": 12, "frequency_cm-1": 43, "speed_km_per_s": 4.3, "lifetime_ps": 38, "percent_of_heat": 3.4}], "heat_capacity_weighted_anharmonic_linewidth_percent_of_frequency": 1.3, "cubic_forces_at_classical_thermal_displacements_percent_of_harmonic": 20, "four_phonon_percent_of_heat_carrying_phonons_scattering": 8, "tunnelling_percent_of_conductivity": 4}, "structure": {"origin_choice": 2, "cell": {"a": 11.119}, "sites": [["Mn", "8a", 0.125, 0.125, 0.125], ["Sc", "16d", 0.5, 0.5, 0.5], ["Se", "32e", 0.2564, 0.2564, 0.2564]], "relaxed_in": "r²SCAN", "starting_structure": "a calculated one from the Materials Project"}, "ground_state": {"method": "r²SCAN", "program": "dft", "energy_above_hull_meV_per_atom": 0, "magnetic_order": "antiferromagnetic"}, "notes_on_the_results": {"notes": ["The forces are those of the antiferromagnetic state that was calculated, at 0 K. Its spins then have less symmetry than the crystal, so the fit averages the force constants over their domains, and misses the harmonic forces by 1.0%. Heat that the spins carry is left out, and so is their scattering of phonons. That scattering would lower the lattice's part, above all where the spins are disordered. In our test at 300 K, MnF₂, MnO and MnTe, and NiO and Fe₂O₃ with a U, came out at 0.7 to 1.4 times their measured conductivities, but Cr₂O₃ at 3.4 times.", "The conductivity would be 9% higher without four-phonon scattering, and unchanged in the relaxation-time approximation.", "Our own correction for the longest sound waves, which phono3py's mesh samples poorly, gives 13% of the conductivity.", "Tunnelling isn't calculated again for the mean values without four-phonon scattering, with one isotope of each element and in grains, but is held at 0.23 W/(m K).", "By the fitted force constants, the lowest optical mode at Γ is 70 cm⁻¹, with 71% of its kinetic energy on Se and 29% on Sc; and the lowest mode of the waves that double the cell, at L, is 42 cm⁻¹, moving the atoms mostly across the wavevector, with 71% of its kinetic energy on Se and 22% on Sc.", "A separate calculation of its harmonic spectrum, by frozen waves, found no imaginary mode at its own wavevectors.", "The remaining notes are on the crystal's structure and ground state.", "Without a U, the gap in r²SCAN of a compound with moments on an open d shell can be several times too narrow."]}, "run_times": {"this_property": ["Drawing of randomly displaced supercells: 1 s on 4 vCPUs (Intel Xeon).", "r²SCAN single point, 26 runs (spin-polarised): from 47 s (84 atoms, 4 k-points) to 3.5 min (140 atoms, 2×2×2 k-mesh) on 16 vCPUs (AMD EPYC), summing to 41 min.", "PBEsol+U single point (28 atoms, 18 k-points, spin-polarised): 29 s on 4 vCPUs (AMD EPYC).", "PBEsol+U single point (28 atoms, 64 k-points, spin-polarised): 20 s on 16 vCPUs (AMD EPYC).", "PBEsol+U relaxation (28 atoms, 36 k-points, spin-polarised, 5 steps): 20 s on 16 vCPUs (AMD EPYC).", "PBEsol+U single point with band energies, 2 runs (28 atoms, 64 k-points, spin-polarised): 38 s (bands at 7 k-points) and 1.8 min (bands at 104 k-points) on 16 vCPUs (AMD EPYC).", "PBEsol+U DFPT permittivity and Born charges with their ground state (28 atoms, 36 k-points, 384-point k-mesh for the field's response in a reduced basis, spin-polarised): 25 min on 32 vCPUs (Intel Xeon).", "phono3py and FourPhonon, phonon Boltzmann transport with three-phonon scattering and randomly sampled four-phonon processes, after a fit of force constants to given forces (14 atoms, 729 three-phonon q-points): 88 s on 16 vCPUs (AMD EPYC).", "Together these used 26 vCPU-hours."]}}